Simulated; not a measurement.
{"formula": "MgHgSn2As4", "space_group": "I-4", "property": "second-order optical susceptibility", "method": {"name": "r²SCAN perturbation theory to third order, for the electrons at low frequency with the ions held, on the structure from r²SCAN+rVV10", "program": "The DFT code, with our own scripts for the figures over directions", "known_error": "The error of these figures isn't known, since our tests against measurement counted no such run."}, "notes": ["The response has local fields but no excitons, and keeps r²SCAN's own gap, which is about 0.2 eV on its k-mesh, though a mesh can miss the band edges.", "If spin–orbit coupling, which this response leaves out, makes the real gap narrower than r²SCAN's is without it, the electrons' response is probably larger, and if it closes or inverts the gap these values don't hold.", "The remaining notes are on the crystal's structure and ground state.", "The ground state's two gaps alone don't show whether spin–orbit coupling has inverted the bands."], "caution": "Some of these results are doubtful; see the notes after them.", "structure": {"cell": {"a": 6.095, "c": 11.921}, "sites": [["Mg", "2a", 0, 0, 0], ["Hg", "2c", 0, 0.5, 0.25], ["Sn", "2b", 0, 0, 0.5], ["Sn", "2d", 0, 0.5, 0.75], ["As", "8g", 0.2467, 0.2518, 0.8766]], "relaxed_in": "r²SCAN+rVV10", "starting_structure": "a calculated one from the Open Quantum Materials Database"}, "values": {"powder_d_pm_per_V": null, "largest_d_with_pump_and_harmonic_polarised_alike_pm_per_V": null}, "ground_state": {"method": "r²SCAN+rVV10", "program": "dft", "energy_above_hull_meV_per_atom": 13, "magnetic_order": "none"}, "notes_on_the_results": {"notes": ["This run failed a check, so its figures are only in these notes, as calculated, and aren't given as values. In r²SCAN+rVV10 the gap is only 0.17 eV, under our limit of 0.3 eV, below which a response of third order may be far off. In r²SCAN+rVV10 the least direct gap is only 0.17 eV, under our limit of 0.7 eV, below which a response of third order depends strongly on the gap, and may not be converged.", "d = χ⁽²⁾/2 in pm/V, with x, y and z along a, b and c: d₁₄ = −461, d₃₁ = −62.8, and symmetry gives the rest.", "Kurtz and Perry's root mean square over orientations, as for a powder, is 393 pm/V. With the pump and its harmonic polarised alike, d reaches 537 pm/V, at θ = 55° from z and φ = 41° from x.", "The electrons' refractive index at low frequency is 3.797 for light polarised across c and 3.838 along it. Miller's ratio, the powder's d over the cube of the mean susceptibility of 13.5, is 0.159 pm/V. The run bounds its own numerical error at 0.72 pm/V in an entry of d.", "The remaining notes are on the crystal's structure and ground state.", "In r²SCAN+rVV10, a gap as narrow as this crystal's is often half the real one, or less."]}, "run_times": {"this_property": ["r²SCAN DFPT Raman tensors and χ⁽²⁾ with their ground state (8 atoms, 4×4×4 k-mesh, 8×8×8 k-mesh for the density and further k-points of its own for the field's response): 50 min on 16 vCPUs (AMD EPYC)."]}}